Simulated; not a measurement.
{"formula": "La9In2Sn", "space_group": "P4/mmm", "property": "relaxed structure and formation energy", "method": {"name": "r²SCAN", "program": "dft", "known_error": "On alloys and other crystals with few anions or none in our tests, it missed measured formation enthalpies by 0.05 eV per atom and volumes by 1.5% on average. Its competing phases and elements may have used any of our builds. Put on one zero, their energies agreed within 0.13 meV per atom in nine of ten, but about one magnetic run in fifty ended in another state."}, "notes": ["A learned potential took the relaxation's first steps, and DFT finished it. No distortion of lower symmetry was looked for, except any that an order of spins or orbitals brings, so the crystal may be unstable against one.", "The values with spin–orbit coupling rest on a further run, with no atom moved and the spins started along c. All the others leave it out.", "The hull is built from a list of measured and predicted phases of these elements, in the same method. Most of those were relaxed by a learned potential and then loosely by DFT, which in a few left the potential's cell as it was.", "The states at the Fermi level are averaged over about 0.1 eV.", "A label such as La1 counts that element's sites, in the structure's order.", "The formation energy is relative to double hcp La, tetragonal In and grey Sn.", "Our list of phases has no other structure of this formula, so none was compared.", "r²SCAN puts grey tin, the reference for Sn, about 0.1 eV per atom too far below white tin, the metal (against the real difference in Mehl et al., arXiv:2010.07168). So a metal's formation energy can be about 0.1 eV too high for each Sn atom, as our fit to measured intermetallics also finds, with a wide scatter. That changes its energy above the hull only where elemental Sn is a competing phase."], "caution": "Some of these results are doubtful; see the notes after them.", "structure": {"cell": {"a": 5.071, "c": 15.211}, "sites": [["La", "1a", 0, 0, 0], ["La", "2e", 0, 0.5, 0.5], ["La", "2g", 0, 0, 0.3339], ["La", "4i", 0, 0.5, 0.1647], ["In", "2h", 0.5, 0.5, 0.3329], ["Sn", "1c", 0.5, 0.5, 0]], "relaxed_in": "r²SCAN", "before_relaxation": {"source": "a calculated one from the Alexandria database", "space_group": "P4/mmm", "cell": {"a": 5.055, "c": 15.148}, "sites": [["La", "1a", 0, 0, 0], ["La", "2e", 0, 0.5, 0.5], ["La", "2g", 0, 0, 0.3341], ["La", "4i", 0, 0.5, 0.1646], ["In", "2h", 0.5, 0.5, 0.3328], ["Sn", "1c", 0.5, 0.5, 0]]}}, "values": {"formation_energy_eV_per_atom": -0.444, "energy_above_hull_meV_per_atom": 2, "cohesive_energy_eV_per_atom": 4.06, "band_gap_eV": 0.0, "states_at_fermi_level_per_eV_per_atom": 1.12, "unenhanced_sommerfeld_coefficient_mJ_per_K2_per_mol_of_atoms": 2.64, "density_g_per_cm3": 6.79, "volume_Å3_per_atom": 32.6, "magnetic_order": "ferromagnetic", "kind_of_order_is_decided_in_this_method": false, "net_moment_μB_per_formula_unit": 2.44, "formation_energy_with_spin_orbit_eV_per_atom": -0.444, "band_gap_with_spin_orbit_eV": 0.0, "dimensions_of_bonding": 3, "is_polar": false, "nearest_neighbours_Å": {"La–La": 3.56, "La–Sn": 3.56, "La–In": 3.59}, "neighbours": {"La1": "8 La at 3.56 Å and 4 Sn at 3.59 Å [cuboctahedron]", "La2": "8 La (4 at 3.58 and 4 at 3.59 Å) and 4 In at 3.59 Å [cuboctahedron]", "La3": "8 La (4 at 3.58 and 4 at 3.61 Å) and 4 In at 3.59 Å [cuboctahedron]", "La4": "8 La (2 at 3.56, 4 at 3.59 and 2 at 3.61 Å), 2 Sn at 3.56 Å and 2 In at 3.60 Å [cuboctahedron]", "In": "12 La (8 at 3.59 and 4 at 3.60 Å) [cuboctahedron]", "Sn": "12 La (8 at 3.56 and 4 at 3.59 Å) [cuboctahedron]"}, "lowest_mixture_of_other_formulas": [{"formula": "La3In", "space_group": "P6_3/mmc", "share_of_atoms": 0.667, "formation_energy_eV_per_atom": -0.392, "structure_is_by_analogy": true}, {"formula": "La3Sn", "space_group": "Pm-3m", "share_of_atoms": 0.333, "formation_energy_eV_per_atom": -0.556, "structure_is_from": "the Materials Project"}], "energy_above_that_mixture_meV_per_atom": 2}, "notes_on_the_results": {"notes": ["The La₃In in the mixture lies 6 meV per atom below a measured form, which is in space group Pm-3m (COD 1538828).", "The relaxed crystal is itself among the listed phases, one from Alexandria.", "The magnetic order is undecided, since the lowest states are too close to rank with confidence. DFT often gives a metal weak moments that the real one lacks, so this one's may not be real.", "Its states at the Fermi level have no value with spin–orbit coupling, since the ground state and the further runs with it and without it don't all have the same net moment, which may or may not be the coupling's doing."]}, "run_times": {"relaxation_and_ground_state": ["The learned potential PET-MAD, first guess at the structure, which DFT may not use (12 atoms): 11 s on 4 vCPUs (AMD EPYC).", "r²SCAN single point, 10 runs (12 atoms): from 15 s (100 k-points, light settings) to 57 s (100 k-points, spin-polarised, light settings) on 4 vCPUs (AMD EPYC), summing to 6.6 min.", "r²SCAN single point, 2 runs (12 atoms, spin-polarised): 22 s (100 k-points, light settings) and 38 s (256 k-points) on 16 vCPUs (AMD EPYC).", "r²SCAN relaxation, 2 runs (12 atoms, 128 k-points, spin-polarised, 5 steps): 32 to 41 s each on 16 vCPUs (AMD EPYC).", "r²SCAN single point with band energies (12 atoms, 256 k-points, bands at 78 k-points, spin-polarised): 59 s on 16 vCPUs (AMD EPYC).", "r²SCAN single point with density of states, 2 runs (12 atoms, 50 k-points, 400-point k-mesh for the density of states, spin-polarised): 29 to 32 s each on 16 vCPUs (AMD EPYC).", "r²SCAN+SOC single point with density of states (12 atoms, 50 k-points, 400-point k-mesh for the density of states): 2.0 min on 16 vCPUs (AMD EPYC).", "Together these used 2.1 vCPU-hours."]}}